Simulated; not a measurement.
{"material": "amorphous B₀.₈Sn₀.₂O₁.₆ on 4H-SiC", "family": "amorphous insulators on GaN and silicon carbide", "design": {"channel": "4H-SiC", "host": "B", "guest": "Sn", "share": 0.2, "nitrogen": 0}, "what": "one periodic stack of amorphous B₀.₈Sn₀.₂O₁.₆ and 4H-SiC(0001), with two interfaces", "formula": "Sn9B36C120H24O84Si120", "method": "Quenched from the melt with the learned potential PET-MAD, and partly relaxed in r²SCAN with the channel's inner planes held. The barriers use this stack's line-up, HSE06 edges for the channel, and dielectric-dependent PBE0 edges for the vibrating glass. The channel is two mirrored halves, whose backs are capped with hydrogen and face each other across a gap.", "check_against_measurements": {"summary": "Barriers for holes were compared with 18 photoemission values from three groups, mostly of simple oxides on GaN. A change of insulator within one group's values was 0.63 eV off, against 1.03 eV for predicting no change, but among the metal oxides alone it was hardly better than predicting no change. Barriers for electrons failed the same check (1.6 eV off, no better than no change), and oxynitrides, the interface's own dipole and the other properties are unchecked.", "properties": {"barrier for holes": {"bar": "missed, with an error in a change of 0.63 eV, where 0.5 was allowed and predicting no change gives 1.03", "least_change_taken_as_resolved": "0.65 eV"}}, "failed": {"barrier for electrons": "an error in a change of 1.63 eV, against a bar of 0.50 and 1.60 for predicting no change"}}, "known_limit": "Against 12 measured cases on GaN and SiC, ten of this method's conduction edges were within about 0.8 eV, as often high as low. MgO's was about 3 eV too low, and that of an oxide of Al and Ti 1.5 eV too high. So a change in the barrier for electrons between insulators was no better than predicting none.", "caveats": ["By our own rule, a cell is partly crystallised if its cations' strongest Bragg peak is over half a perfect crystal's. Glassy ones have 0.15 to 0.4 of it, and some lie between.", "The hybrid's gaps of these glasses can miss those of real films by about 2 eV either way. Silica's is 9.9 eV against a measured 8.9 (Afanas'ev and Stesmans, 2000), and MgO's barriers on GaN are 2.3 eV for holes and 0.1 for electrons, against a measured 1.2 and 2.8 (Supardan and colleagues, 2019)."], "quench_ps": 13.8, "partly_crystallised": false, "strongest_bragg_peak_of_the_cations": 0.205, "barriers_ev": {"electrons": 0.473, "holes": 3.364}, "r2scan_gap_at_one_k_point_ev": 0.774, "largest_force_left_ev_angstrom": 0.468, "structure_from_learned_potential": {"lattice_angstrom": [[9.228, 5.328, 0.0], [-9.228, 5.328, 0.0], [0.0, 0.0, 46.195]], "sites_fractional": [["Si", 0.9928, 0.495, 0.5961], ["Si", 0.1721, 0.8387, 0.5951], ["Si", 0.9946, 0.992, 0.5933], ["Si", 0.1676, 0.3326, 0.5941], ["Si", 0.336, 0.6667, 0.5932], ["Si", 0.337, 0.169, 0.5938], ["Si", 0.503, 0.5014, 0.592], ["Si", 0.6587, 0.829, 0.5939], ["Si", 0.5037, 0.0012, 0.5926], ["Si", 0.665, 0.3317, 0.5913], ["Si", 0.8343, 0.6694, 0.5922], ["Si", 0.8339, 0.1666, 0.5937], ["C", 0.1646, 0.6652, 0.5827], ["C", 0.3361, 0.0019, 0.5801], ["C", 0.1647, 0.1631, 0.5811], ["C", 0.3335, 0.4991, 0.5796], ["C", 0.4983, 0.8334, 0.5787], ["C", 0.4997, 0.3334, 0.5787], ["C", 0.6675, 0.6689, 0.579], ["C", 0.8293, 0.9967, 0.5807], ["C", 0.6685, 0.1671, 0.5788], ["C", 0.8321, 0.5004, 0.5798], ["C", 0.004, 0.8326, 0.5792], ["C", 0.0011, 0.334, 0.5804], ["Si", 0.1657, 0.6662, 0.54], ["Si", 0.3335, 0.0002, 0.539], ["Si", 0.1661, 0.1659, 0.5394], ["Si", 0.333, 0.4997, 0.5388], ["Si", 0.4998, 0.8334, 0.5384], ["Si", 0.4997, 0.3332, 0.5383], ["Si", 0.6668, 0.6674, 0.5385], ["Si", 0.8323, 0.9992, 0.5393], ["Si", 0.667, 0.1666, 0.5384], ["Si", 0.8335, 0.5002, 0.5389], ["Si", 0.0013, 0.8334, 0.5387], ["Si", 0.0004, 0.3339, 0.5394], ["C", 0.1667, 0.5, 0.5252], ["C", 0.3333, 0.8333, 0.5252], ["C", 0.1667, 1.0, 0.5252], ["C", 0.3333, 0.3333, 0.5252], ["C", 0.5, 0.6667, 0.5252], ["C", 0.5, 0.1667, 0.5252], ["C", 0.6667, 0.5, 0.5252], ["C", 0.8333, 0.8333, 0.5252], ["C", 0.6667, 1.0, 0.5252], ["C", 0.8333, 0.3333, 0.5252], ["C", 0.0, 0.6667, 0.5252], ["C", 0.0, 0.1667, 0.5252], ["Si", 0.1667, 0.5, 0.4842], ["Si", 0.3333, 0.8333, 0.4842], ["Si", 0.1667, 1.0, 0.4842], ["Si", 0.3333, 0.3333, 0.4842], ["Si", 0.5, 0.6667, 0.4842], ["Si", 0.5, 0.1667, 0.4842], ["Si", 0.6667, 0.5, 0.4842], ["Si", 0.8333, 0.8333, 0.4842], ["Si", 0.6667, 1.0, 0.4842], ["Si", 0.8333, 0.3333, 0.4842], ["Si", 0.0, 0.6667, 0.4842], ["Si", 0.0, 0.1667, 0.4842], ["C", 0.1667, 0.6667, 0.4706], ["C", 0.3333, 0.0, 0.4706], ["C", 0.1667, 0.1667, 0.4706], ["C", 0.3333, 0.5, 0.4706], ["C", 0.5, 0.8333, 0.4706], ["C", 0.5, 0.3333, 0.4706], ["C", 0.6667, 0.6667, 0.4706], ["C", 0.8333, 0.0, 0.4706], ["C", 0.6667, 0.1667, 0.4706], ["C", 0.8333, 0.5, 0.4706], ["C", 0.0, 0.8333, 0.4706], ["C", 0.0, 0.3333, 0.4706], ["Si", 0.1667, 0.6667, 0.4297], ["Si", 0.3333, 0.0, 0.4297], ["Si", 0.1667, 0.1667, 0.4297], ["Si", 0.3333, 0.5, 0.4297], ["Si", 0.5, 0.8333, 0.4297], ["Si", 0.5, 0.3333, 0.4297], ["Si", 0.6667, 0.6667, 0.4297], ["Si", 0.8333, 0.0, 0.4297], ["Si", 0.6667, 0.1667, 0.4297], ["Si", 0.8333, 0.5, 0.4297], ["Si", 0.0, 0.8333, 0.4297], ["Si", 0.0, 0.3333, 0.4297], ["C", 1.0, 0.5, 0.4162], ["C", 0.1667, 0.8333, 0.4162], ["C", 0.0, 0.0, 0.4162], ["C", 0.1667, 0.3333, 0.4162], ["C", 0.3333, 0.6667, 0.4162], ["C", 0.3333, 0.1667, 0.4162], ["C", 0.5, 0.5, 0.4162], ["C", 0.6667, 0.8333, 0.4162], ["C", 0.5, 1.0, 0.4162], ["C", 0.6667, 0.3333, 0.4162], ["C", 0.8333, 0.6667, 0.4162], ["C", 0.8333, 0.1667, 0.4162], ["Si", 1.0, 0.5, 0.3752], ["Si", 0.1667, 0.8333, 0.3752], ["Si", 0.0, 0.0, 0.3752], ["Si", 0.1667, 0.3333, 0.3752], ["Si", 0.3333, 0.6667, 0.3752], ["Si", 0.3333, 0.1667, 0.3752], ["Si", 0.5, 0.5, 0.3752], ["Si", 0.6667, 0.8333, 0.3752], ["Si", 0.5, 1.0, 0.3752], ["Si", 0.6667, 0.3333, 0.3752], ["Si", 0.8333, 0.6667, 0.3752], ["Si", 0.8333, 0.1667, 0.3752], ["C", 0.1667, 0.6667, 0.3616], ["C", 0.3333, 0.0, 0.3616], ["C", 0.1667, 0.1667, 0.3616], ["C", 0.3333, 0.5, 0.3616], ["C", 0.5, 0.8333, 0.3616], ["C", 0.5, 0.3333, 0.3616], ["C", 0.6667, 0.6667, 0.3616], ["C", 0.8333, 0.0, 0.3616], ["C", 0.6667, 0.1667, 0.3616], ["C", 0.8333, 0.5, 0.3616], ["C", 0.0, 0.8333, 0.3616], ["C", 0.0, 0.3333, 0.3616], ["H", 0.1667, 0.6667, 0.3384], ["H", 0.3333, 0.0, 0.3384], ["H", 0.1667, 0.1667, 0.3384], ["H", 0.3333, 0.5, 0.3384], ["H", 0.5, 0.8333, 0.3384], ["H", 0.5, 0.3333, 0.3384], ["H", 0.6667, 0.6667, 0.3384], ["H", 0.8333, 0.0, 0.3384], ["H", 0.6667, 0.1667, 0.3384], ["H", 0.8333, 0.5, 0.3384], ["H", 0.0, 0.8333, 0.3384], ["H", 0.0, 0.3333, 0.3384], ["Si", 0.9949, 0.5063, 0.9988], ["Si", 0.1686, 0.8382, 0.9982], ["Si", 0.9954, 0.0033, 0.9992], ["Si", 0.1679, 0.3394, 0.9994], ["Si", 0.3236, 0.6595, 0.0002], ["Si", 0.3358, 0.1686, 0.9984], ["Si", 0.5006, 0.5017, 0.0004], ["Si", 0.659, 0.834, 0.0011], ["Si", 0.4993, 0.998, 0.0008], ["Si", 0.6714, 0.3404, 0.9976], ["Si", 0.8304, 0.6696, 0.0011], ["Si", 0.8348, 0.1658, 0.9991], ["C", 0.1633, 0.6687, 0.0137], ["C", 0.3351, 0.0025, 0.0137], ["C", 0.1662, 0.1697, 0.0123], ["C", 0.3334, 0.5002, 0.0146], ["C", 0.4917, 0.829, 0.0146], ["C", 0.502, 0.3353, 0.0131], ["C", 0.6636, 0.6701, 0.0144], ["C", 0.8289, 0.9989, 0.0145], ["C", 0.6675, 0.1686, 0.0122], ["C", 0.8315, 0.5031, 0.0147], ["C", 0.0009, 0.8385, 0.013], ["C", 0.9985, 0.3369, 0.0127], ["Si", 0.1658, 0.6672, 0.054], ["Si", 0.3335, 0.0003, 0.054], ["Si", 0.1668, 0.1673, 0.0535], ["Si", 0.3333, 0.4998, 0.0546], ["Si", 0.4979, 0.8321, 0.0548], ["Si", 0.5006, 0.3334, 0.0537], ["Si", 0.666, 0.6672, 0.0546], ["Si", 0.8327, 0.9997, 0.0546], ["Si", 0.6671, 0.1676, 0.0536], ["Si", 0.833, 0.5001, 0.0544], ["Si", 0.0007, 0.8345, 0.0538], ["Si", 0.9996, 0.3341, 0.0537], ["C", 0.1667, 0.5, 0.068], ["C", 0.3333, 0.8333, 0.068], ["C", 0.1667, 1.0, 0.068], ["C", 0.3333, 0.3333, 0.068], ["C", 0.5, 0.6667, 0.068], ["C", 0.5, 0.1667, 0.068], ["C", 0.6667, 0.5, 0.068], ["C", 0.8333, 0.8333, 0.068], ["C", 0.6667, 1.0, 0.068], ["C", 0.8333, 0.3333, 0.068], ["C", 0.0, 0.6667, 0.068], ["C", 0.0, 0.1667, 0.068], ["Si", 0.1667, 0.5, 0.109], ["Si", 0.3333, 0.8333, 0.109], ["Si", 0.1667, 1.0, 0.109], ["Si", 0.3333, 0.3333, 0.109], ["Si", 0.5, 0.6667, 0.109], ["Si", 0.5, 0.1667, 0.109], ["Si", 0.6667, 0.5, 0.109], ["Si", 0.8333, 0.8333, 0.109], ["Si", 0.6667, 1.0, 0.109], ["Si", 0.8333, 0.3333, 0.109], ["Si", 0.0, 0.6667, 0.109], ["Si", 0.0, 0.1667, 0.109], ["C", 0.1667, 0.6667, 0.1227], ["C", 0.3333, 0.0, 0.1227], ["C", 0.1667, 0.1667, 0.1227], ["C", 0.3333, 0.5, 0.1227], ["C", 0.5, 0.8333, 0.1227], ["C", 0.5, 0.3333, 0.1227], ["C", 0.6667, 0.6667, 0.1227], ["C", 0.8333, 0.0, 0.1227], ["C", 0.6667, 0.1667, 0.1227], ["C", 0.8333, 0.5, 0.1227], ["C", 0.0, 0.8333, 0.1227], ["C", 0.0, 0.3333, 0.1227], ["Si", 0.1667, 0.6667, 0.1635], ["Si", 0.3333, 0.0, 0.1635], ["Si", 0.1667, 0.1667, 0.1635], ["Si", 0.3333, 0.5, 0.1635], ["Si", 0.5, 0.8333, 0.1635], ["Si", 0.5, 0.3333, 0.1635], ["Si", 0.6667, 0.6667, 0.1635], ["Si", 0.8333, 0.0, 0.1635], ["Si", 0.6667, 0.1667, 0.1635], ["Si", 0.8333, 0.5, 0.1635], ["Si", 0.0, 0.8333, 0.1635], ["Si", 0.0, 0.3333, 0.1635], ["C", 1.0, 0.5, 0.177], ["C", 0.1667, 0.8333, 0.177], ["C", 0.0, 0.0, 0.177], ["C", 0.1667, 0.3333, 0.177], ["C", 0.3333, 0.6667, 0.177], ["C", 0.3333, 0.1667, 0.177], ["C", 0.5, 0.5, 0.177], ["C", 0.6667, 0.8333, 0.177], ["C", 0.5, 1.0, 0.177], ["C", 0.6667, 0.3333, 0.177], ["C", 0.8333, 0.6667, 0.177], ["C", 0.8333, 0.1667, 0.177], ["Si", 1.0, 0.5, 0.218], ["Si", 0.1667, 0.8333, 0.218], ["Si", 0.0, 0.0, 0.218], ["Si", 0.1667, 0.3333, 0.218], ["Si", 0.3333, 0.6667, 0.218], ["Si", 0.3333, 0.1667, 0.218], ["Si", 0.5, 0.5, 0.218], ["Si", 0.6667, 0.8333, 0.218], ["Si", 0.5, 1.0, 0.218], ["Si", 0.6667, 0.3333, 0.218], ["Si", 0.8333, 0.6667, 0.218], ["Si", 0.8333, 0.1667, 0.218], ["C", 0.1667, 0.6667, 0.2317], ["C", 0.3333, 0.0, 0.2317], ["C", 0.1667, 0.1667, 0.2317], ["C", 0.3333, 0.5, 0.2317], ["C", 0.5, 0.8333, 0.2317], ["C", 0.5, 0.3333, 0.2317], ["C", 0.6667, 0.6667, 0.2317], ["C", 0.8333, 0.0, 0.2317], ["C", 0.6667, 0.1667, 0.2317], ["C", 0.8333, 0.5, 0.2317], ["C", 0.0, 0.8333, 0.2317], ["C", 0.0, 0.3333, 0.2317], ["H", 0.1667, 0.6667, 0.2548], ["H", 0.3333, 0.0, 0.2548], ["H", 0.1667, 0.1667, 0.2548], ["H", 0.3333, 0.5, 0.2548], ["H", 0.5, 0.8333, 0.2548], ["H", 0.5, 0.3333, 0.2548], ["H", 0.6667, 0.6667, 0.2548], ["H", 0.8333, 0.0, 0.2548], ["H", 0.6667, 0.1667, 0.2548], ["H", 0.8333, 0.5, 0.2548], ["H", 0.0, 0.8333, 0.2548], ["H", 0.0, 0.3333, 0.2548], ["B", 0.5325, 0.5413, 0.9374], ["B", 0.0673, 0.0563, 0.8775], ["O", 0.8506, 0.1644, 0.7468], ["O", 0.5535, 0.9625, 0.7335], ["O", 0.6154, 0.7728, 0.8881], ["O", 0.1149, 0.3992, 0.6722], ["O", 0.0981, 0.5582, 0.8519], ["O", 0.7708, 0.9022, 0.7177], ["O", 0.298, 0.6303, 0.9652], ["O", 0.614, 0.4865, 0.9225], ["B", 0.1341, 0.6532, 0.7082], ["B", 0.8884, 0.0583, 0.9498], ["O", 0.2766, 0.7096, 0.6993], ["B", 0.2127, 0.4985, 0.9503], ["O", 0.3379, 0.3211, 0.7217], ["O", 0.2403, 0.3015, 0.7687], ["B", 0.491, 0.7291, 0.9076], ["O", 0.9898, 0.5217, 0.9642], ["O", 0.6556, 0.3228, 0.6272], ["O", 0.8441, 0.1459, 0.9643], ["O", 0.0472, 0.7308, 0.7676], ["B", 0.7423, 0.0063, 0.8207], ["O", 0.3988, 0.3401, 0.8974], ["O", 0.043, 0.3317, 0.7733], ["O", 0.3678, 0.5494, 0.7072], ["O", 0.4828, 0.7389, 0.6726], ["O", 0.468, 0.7609, 0.77], ["B", 0.7551, 0.6311, 0.8511], ["O", 0.7246, 0.1115, 0.806], ["O", 0.625, 0.807, 0.6292], ["O", 0.021, 0.0061, 0.7056], ["B", 0.3703, 0.6609, 0.6925], ["O", 0.1815, 0.0042, 0.6712], ["O", 0.4865, 0.376, 0.7625], ["Sn", 0.1531, 0.6077, 0.8927], ["O", 0.8031, 0.7652, 0.8388], ["O", 0.6947, 0.3561, 0.9631], ["B", 0.0291, 0.8085, 0.9025], ["O", 0.8325, 0.17, 0.6286], ["O", 0.9697, 0.9549, 0.6281], ["O", 0.7668, 0.3528, 0.7581], ["O", 0.1803, 0.3311, 0.629], ["B", 0.5753, 0.5051, 0.7768], ["O", 0.1465, 0.7844, 0.9005], ["O", 0.3151, 0.3577, 0.6715], ["O", 0.9146, 0.8067, 0.7374], ["O", 0.9771, 0.0167, 0.9645], ["B", 0.5287, 0.3623, 0.9054], ["O", 0.5221, 0.003, 0.6275], ["O", 0.7443, 0.3319, 0.8651], ["B", 0.7358, 0.4592, 0.7539], ["O", 0.6327, 0.8388, 0.9661], ["O", 0.3567, 0.1784, 0.6291], ["O", 0.6682, 0.3616, 0.6792], ["B", 0.017, 0.7639, 0.7407], ["O", 0.0317, 0.5117, 0.7058], ["O", 0.2759, 0.5311, 0.7864], ["Sn", 0.7567, 0.9904, 0.8848], ["O", 0.5163, 0.5069, 0.627], ["B", 0.0392, 0.5861, 0.8283], ["B", 0.383, 0.4287, 0.7004], ["B", 0.8988, 0.9032, 0.7205], ["O", 0.5051, 0.5047, 0.9658], ["O", 0.2027, 0.1675, 0.8708], ["B", 0.0247, 0.764, 0.7954], ["O", 0.9636, 0.4783, 0.631], ["O", 0.5034, 0.8476, 0.9246], ["O", 0.3112, 0.4163, 0.8577], ["B", 0.1994, 0.3974, 0.7772], ["Sn", 0.4755, 0.6222, 0.8559], ["O", 0.9333, 0.4733, 0.8126], ["B", 0.515, 0.861, 0.7522], ["Sn", 0.8477, 0.2989, 0.7906], ["O", 0.7183, 0.5377, 0.7759], ["O", 0.3452, 0.1668, 0.9641], ["O", 0.6757, 0.1178, 0.8946], ["O", 0.091, 0.7501, 0.7176], ["O", 0.4711, 0.6067, 0.9242], ["O", 0.3695, 0.6835, 0.8859], ["B", 0.9918, 0.268, 0.7453], ["B", 0.6517, 0.4449, 0.7008], ["O", 0.1808, 0.8507, 0.9639], ["O", 0.5049, 0.9751, 0.9653], ["B", 0.1991, 0.3612, 0.6579], ["B", 0.6664, 0.2322, 0.8871], ["B", 0.8644, 0.8561, 0.8157], ["O", 0.0752, 0.7228, 0.8188], ["O", 0.9515, 0.0641, 0.8679], ["B", 0.5087, 0.0132, 0.6566], ["O", 0.1888, 0.8637, 0.6306], ["O", 0.8778, 0.2672, 0.691], ["B", 0.3027, 0.3092, 0.8745], ["O", 0.1621, 0.485, 0.9232], ["O", 0.8124, 0.6667, 0.9671], ["Sn", 0.839, 0.5393, 0.9395], ["O", 0.0594, 0.9422, 0.8925], ["O", 0.9327, 0.8201, 0.6706], ["O", 0.5336, 0.5905, 0.7892], ["O", 0.4394, 0.6966, 0.8207], ["B", 0.4915, 0.7385, 0.6432], ["O", 0.3786, 0.9787, 0.6677], ["O", 0.633, 0.0782, 0.6736], ["O", 0.3615, 0.6743, 0.6283], ["B", 0.3544, 0.3338, 0.7506], ["B", 0.4274, 0.6342, 0.7936], ["Sn", 0.4973, 0.3514, 0.6521], ["B", 0.8348, 0.4688, 0.8749], ["B", 0.5491, 0.8852, 0.9517], ["O", 0.6121, 0.5434, 0.8555], ["B", 0.0366, 0.3824, 0.6985], ["O", 0.9095, 0.4814, 0.9009], ["O", 0.8421, 0.6907, 0.6275], ["O", 0.077, 0.325, 0.7225], ["Sn", 0.7396, 0.0674, 0.71], ["Sn", 0.8078, 0.3075, 0.6537], ["O", 0.8466, 0.0119, 0.9232], ["B", 0.0474, 0.9453, 0.6823], ["O", 0.9034, 0.7193, 0.9153], ["O", 0.6702, 0.9573, 0.8454], ["O", 0.8522, 0.5902, 0.8608], ["O", 0.5743, 0.2651, 0.9023], ["B", 0.9135, 0.821, 0.6417], ["O", 0.7239, 0.4942, 0.7253], ["O", 0.5438, 0.4732, 0.6908], ["O", 0.8275, 0.9578, 0.8078], ["B", 0.2501, 0.9505, 0.6548], ["O", 0.1774, 0.3692, 0.9646], ["O", 0.9653, 0.8505, 0.7984], ["Sn", 0.3229, 0.0077, 0.9339]]}, "structure_after_r2scan": {"lattice_angstrom": [[9.228, 5.328, 0.0], [-9.228, 5.328, 0.0], [0.0, 0.0, 46.195]], "sites_fractional": [["Si", 0.995, 0.496, 0.5957], ["Si", 0.1736, 0.8384, 0.5948], ["Si", 0.9961, 0.9926, 0.5931], ["Si", 0.17, 0.3326, 0.5938], ["Si", 0.3375, 0.6668, 0.5931], ["Si", 0.3382, 0.1683, 0.5935], ["Si", 0.5042, 0.5018, 0.5919], ["Si", 0.6607, 0.8296, 0.5935], ["Si", 0.5055, 0.0015, 0.5924], ["Si", 0.6664, 0.3323, 0.591], ["Si", 0.8357, 0.6699, 0.5923], ["Si", 0.8357, 0.1671, 0.5934], ["C", 0.1664, 0.6656, 0.5826], ["C", 0.3375, 0.0017, 0.58], ["C", 0.1661, 0.1631, 0.581], ["C", 0.3348, 0.4994, 0.5795], ["C", 0.4995, 0.8337, 0.5786], ["C", 0.5007, 0.3337, 0.5786], ["C", 0.6689, 0.6689, 0.579], ["C", 0.831, 0.9973, 0.5806], ["C", 0.6699, 0.1678, 0.5788], ["C", 0.8334, 0.501, 0.5798], ["C", 0.0053, 0.8329, 0.5791], ["C", 0.0034, 0.3344, 0.5804], ["Si", 0.1661, 0.6662, 0.5399], ["Si", 0.3338, 0.0001, 0.539], ["Si", 0.1663, 0.1656, 0.5393], ["Si", 0.3333, 0.4998, 0.5388], ["Si", 0.5, 0.8334, 0.5384], ["Si", 0.4999, 0.3332, 0.5383], ["Si", 0.667, 0.6674, 0.5385], ["Si", 0.8324, 0.9993, 0.5392], ["Si", 0.6673, 0.1667, 0.5384], ["Si", 0.8336, 0.5004, 0.5388], ["Si", 0.0015, 0.8333, 0.5387], ["Si", 0.0009, 0.3339, 0.5394], ["C", 0.1667, 0.5, 0.5252], ["C", 0.3333, 0.8333, 0.5252], ["C", 0.1667, 1.0, 0.5252], ["C", 0.3333, 0.3333, 0.5252], ["C", 0.5, 0.6667, 0.5252], ["C", 0.5, 0.1667, 0.5252], ["C", 0.6667, 0.5, 0.5252], ["C", 0.8333, 0.8333, 0.5252], ["C", 0.6667, 1.0, 0.5252], ["C", 0.8333, 0.3333, 0.5252], ["C", 0.0, 0.6667, 0.5252], ["C", 0.0, 0.1667, 0.5252], ["Si", 0.1667, 0.5, 0.4842], ["Si", 0.3333, 0.8333, 0.4842], ["Si", 0.1667, 1.0, 0.4842], ["Si", 0.3333, 0.3333, 0.4842], ["Si", 0.5, 0.6667, 0.4842], ["Si", 0.5, 0.1667, 0.4842], ["Si", 0.6667, 0.5, 0.4842], ["Si", 0.8333, 0.8333, 0.4842], ["Si", 0.6667, 1.0, 0.4842], ["Si", 0.8333, 0.3333, 0.4842], ["Si", 0.0, 0.6667, 0.4842], ["Si", 0.0, 0.1667, 0.4842], ["C", 0.1667, 0.6667, 0.4706], ["C", 0.3333, 0.0, 0.4706], ["C", 0.1667, 0.1667, 0.4706], ["C", 0.3333, 0.5, 0.4706], ["C", 0.5, 0.8333, 0.4706], ["C", 0.5, 0.3333, 0.4706], ["C", 0.6667, 0.6667, 0.4706], ["C", 0.8333, 0.0, 0.4706], ["C", 0.6667, 0.1667, 0.4706], ["C", 0.8333, 0.5, 0.4706], ["C", 0.0, 0.8333, 0.4706], ["C", 0.0, 0.3333, 0.4706], ["Si", 0.1667, 0.6667, 0.4297], ["Si", 0.3333, 0.0, 0.4297], ["Si", 0.1667, 0.1667, 0.4297], ["Si", 0.3333, 0.5, 0.4297], ["Si", 0.5, 0.8333, 0.4297], ["Si", 0.5, 0.3333, 0.4297], ["Si", 0.6667, 0.6667, 0.4297], ["Si", 0.8333, 0.0, 0.4297], ["Si", 0.6667, 0.1667, 0.4297], ["Si", 0.8333, 0.5, 0.4297], ["Si", 0.0, 0.8333, 0.4297], ["Si", 0.0, 0.3333, 0.4297], ["C", 1.0, 0.5, 0.4162], ["C", 0.1667, 0.8333, 0.4162], ["C", 0.0, 0.0, 0.4162], ["C", 0.1667, 0.3333, 0.4162], ["C", 0.3333, 0.6667, 0.4162], ["C", 0.3333, 0.1667, 0.4162], ["C", 0.5, 0.5, 0.4162], ["C", 0.6667, 0.8333, 0.4162], ["C", 0.5, 1.0, 0.4162], ["C", 0.6667, 0.3333, 0.4162], ["C", 0.8333, 0.6667, 0.4162], ["C", 0.8333, 0.1667, 0.4162], ["Si", 1.0, 0.5, 0.3752], ["Si", 0.1667, 0.8333, 0.3752], ["Si", 0.0, 0.0, 0.3752], ["Si", 0.1667, 0.3333, 0.3752], ["Si", 0.3333, 0.6667, 0.3752], ["Si", 0.3333, 0.1667, 0.3752], ["Si", 0.5, 0.5, 0.3752], ["Si", 0.6667, 0.8333, 0.3752], ["Si", 0.5, 1.0, 0.3752], ["Si", 0.6667, 0.3333, 0.3752], ["Si", 0.8333, 0.6667, 0.3752], ["Si", 0.8333, 0.1667, 0.3752], ["C", 0.1667, 0.6667, 0.3616], ["C", 0.3333, 0.0, 0.3616], ["C", 0.1667, 0.1667, 0.3616], ["C", 0.3333, 0.5, 0.3616], ["C", 0.5, 0.8333, 0.3616], ["C", 0.5, 0.3333, 0.3616], ["C", 0.6667, 0.6667, 0.3616], ["C", 0.8333, 0.0, 0.3616], ["C", 0.6667, 0.1667, 0.3616], ["C", 0.8333, 0.5, 0.3616], ["C", 0.0, 0.8333, 0.3616], ["C", 0.0, 0.3333, 0.3616], ["H", 0.1667, 0.6667, 0.3384], ["H", 0.3333, 0.0, 0.3384], ["H", 0.1667, 0.1667, 0.3384], ["H", 0.3333, 0.5, 0.3384], ["H", 0.5, 0.8333, 0.3384], ["H", 0.5, 0.3333, 0.3384], ["H", 0.6667, 0.6667, 0.3384], ["H", 0.8333, 0.0, 0.3384], ["H", 0.6667, 0.1667, 0.3384], ["H", 0.8333, 0.5, 0.3384], ["H", 0.0, 0.8333, 0.3384], ["H", 0.0, 0.3333, 0.3384], ["Si", 0.9979, 0.5053, 1.0], ["Si", 0.1683, 0.8369, 0.9996], ["Si", 0.9962, 0.0032, 0.9996], ["Si", 0.1687, 0.3389, 0.0001], ["Si", 0.3255, 0.6593, 0.0008], ["Si", 0.3371, 0.1666, 0.9982], ["Si", 0.5007, 0.5011, 0.0001], ["Si", 0.6613, 0.8358, 0.0012], ["Si", 0.4997, 0.9987, 0.0016], ["Si", 0.6738, 0.339, 0.9981], ["Si", 0.8304, 0.6691, 0.0005], ["Si", 0.8367, 0.1667, 0.0], ["C", 0.1654, 0.6692, 0.0138], ["C", 0.3353, 0.0021, 0.0136], ["C", 0.1689, 0.169, 0.0116], ["C", 0.335, 0.5, 0.0146], ["C", 0.4932, 0.8301, 0.0141], ["C", 0.5025, 0.334, 0.0121], ["C", 0.6643, 0.6701, 0.0135], ["C", 0.8302, 0.9991, 0.0146], ["C", 0.6679, 0.1675, 0.0121], ["C", 0.8329, 0.5034, 0.0143], ["C", 0.0004, 0.837, 0.0125], ["C", 0.0, 0.3366, 0.0132], ["Si", 0.1662, 0.6671, 0.0545], ["Si", 0.3337, 0.0005, 0.0545], ["Si", 0.1676, 0.1673, 0.0537], ["Si", 0.3337, 0.4999, 0.0548], ["Si", 0.4982, 0.8322, 0.0549], ["Si", 0.5004, 0.3331, 0.0538], ["Si", 0.6662, 0.6673, 0.0545], ["Si", 0.8328, 0.9995, 0.0548], ["Si", 0.6671, 0.1672, 0.054], ["Si", 0.8331, 0.5003, 0.0545], ["Si", 0.0001, 0.8339, 0.054], ["Si", 0.9998, 0.334, 0.0542], ["C", 0.1667, 0.5, 0.068], ["C", 0.3333, 0.8333, 0.068], ["C", 0.1667, 1.0, 0.068], ["C", 0.3333, 0.3333, 0.068], ["C", 0.5, 0.6667, 0.068], ["C", 0.5, 0.1667, 0.068], ["C", 0.6667, 0.5, 0.068], ["C", 0.8333, 0.8333, 0.068], ["C", 0.6667, 1.0, 0.068], ["C", 0.8333, 0.3333, 0.068], ["C", 0.0, 0.6667, 0.068], ["C", 0.0, 0.1667, 0.068], ["Si", 0.1667, 0.5, 0.109], ["Si", 0.3333, 0.8333, 0.109], ["Si", 0.1667, 1.0, 0.109], ["Si", 0.3333, 0.3333, 0.109], ["Si", 0.5, 0.6667, 0.109], ["Si", 0.5, 0.1667, 0.109], ["Si", 0.6667, 0.5, 0.109], ["Si", 0.8333, 0.8333, 0.109], ["Si", 0.6667, 1.0, 0.109], ["Si", 0.8333, 0.3333, 0.109], ["Si", 0.0, 0.6667, 0.109], ["Si", 0.0, 0.1667, 0.109], ["C", 0.1667, 0.6667, 0.1227], ["C", 0.3333, 0.0, 0.1227], ["C", 0.1667, 0.1667, 0.1227], ["C", 0.3333, 0.5, 0.1227], ["C", 0.5, 0.8333, 0.1227], ["C", 0.5, 0.3333, 0.1227], ["C", 0.6667, 0.6667, 0.1227], ["C", 0.8333, 0.0, 0.1227], ["C", 0.6667, 0.1667, 0.1227], ["C", 0.8333, 0.5, 0.1227], ["C", 0.0, 0.8333, 0.1227], ["C", 0.0, 0.3333, 0.1227], ["Si", 0.1667, 0.6667, 0.1635], ["Si", 0.3333, 0.0, 0.1635], ["Si", 0.1667, 0.1667, 0.1635], ["Si", 0.3333, 0.5, 0.1635], ["Si", 0.5, 0.8333, 0.1635], ["Si", 0.5, 0.3333, 0.1635], ["Si", 0.6667, 0.6667, 0.1635], ["Si", 0.8333, 0.0, 0.1635], ["Si", 0.6667, 0.1667, 0.1635], ["Si", 0.8333, 0.5, 0.1635], ["Si", 0.0, 0.8333, 0.1635], ["Si", 0.0, 0.3333, 0.1635], ["C", 1.0, 0.5, 0.177], ["C", 0.1667, 0.8333, 0.177], ["C", 0.0, 0.0, 0.177], ["C", 0.1667, 0.3333, 0.177], ["C", 0.3333, 0.6667, 0.177], ["C", 0.3333, 0.1667, 0.177], ["C", 0.5, 0.5, 0.177], ["C", 0.6667, 0.8333, 0.177], ["C", 0.5, 1.0, 0.177], ["C", 0.6667, 0.3333, 0.177], ["C", 0.8333, 0.6667, 0.177], ["C", 0.8333, 0.1667, 0.177], ["Si", 1.0, 0.5, 0.218], ["Si", 0.1667, 0.8333, 0.218], ["Si", 0.0, 0.0, 0.218], ["Si", 0.1667, 0.3333, 0.218], ["Si", 0.3333, 0.6667, 0.218], ["Si", 0.3333, 0.1667, 0.218], ["Si", 0.5, 0.5, 0.218], ["Si", 0.6667, 0.8333, 0.218], ["Si", 0.5, 1.0, 0.218], ["Si", 0.6667, 0.3333, 0.218], ["Si", 0.8333, 0.6667, 0.218], ["Si", 0.8333, 0.1667, 0.218], ["C", 0.1667, 0.6667, 0.2317], ["C", 0.3333, 0.0, 0.2317], ["C", 0.1667, 0.1667, 0.2317], ["C", 0.3333, 0.5, 0.2317], ["C", 0.5, 0.8333, 0.2317], ["C", 0.5, 0.3333, 0.2317], ["C", 0.6667, 0.6667, 0.2317], ["C", 0.8333, 0.0, 0.2317], ["C", 0.6667, 0.1667, 0.2317], ["C", 0.8333, 0.5, 0.2317], ["C", 0.0, 0.8333, 0.2317], ["C", 0.0, 0.3333, 0.2317], ["H", 0.1667, 0.6667, 0.2548], ["H", 0.3333, 0.0, 0.2548], ["H", 0.1667, 0.1667, 0.2548], ["H", 0.3333, 0.5, 0.2548], ["H", 0.5, 0.8333, 0.2548], ["H", 0.5, 0.3333, 0.2548], ["H", 0.6667, 0.6667, 0.2548], ["H", 0.8333, 0.0, 0.2548], ["H", 0.6667, 0.1667, 0.2548], ["H", 0.8333, 0.5, 0.2548], ["H", 0.0, 0.8333, 0.2548], ["H", 0.0, 0.3333, 0.2548], ["B", 0.5352, 0.5319, 0.9368], ["B", 0.0867, 0.0468, 0.8826], ["O", 0.8719, 0.1886, 0.7451], ["O", 0.5767, 0.9852, 0.7353], ["O", 0.6194, 0.7852, 0.8862], ["O", 0.1323, 0.4151, 0.6705], ["O", 0.1125, 0.575, 0.8543], ["O", 0.7844, 0.9142, 0.7182], ["O", 0.3025, 0.6301, 0.9653], ["O", 0.6026, 0.4554, 0.923], ["B", 0.1436, 0.656, 0.7072], ["B", 0.8968, 0.0697, 0.9505], ["O", 0.2872, 0.7098, 0.7002], ["B", 0.2156, 0.4969, 0.9514], ["O", 0.3644, 0.3294, 0.7221], ["O", 0.2531, 0.3266, 0.7668], ["B", 0.4969, 0.7302, 0.9068], ["O", 0.0015, 0.5231, 0.9648], ["O", 0.6582, 0.3248, 0.6272], ["O", 0.8463, 0.1503, 0.965], ["O", 0.037, 0.7069, 0.7644], ["B", 0.7708, 0.0155, 0.8189], ["O", 0.3768, 0.3167, 0.9017], ["O", 0.0621, 0.3651, 0.7702], ["O", 0.3808, 0.5513, 0.7075], ["O", 0.4891, 0.7375, 0.6723], ["O", 0.491, 0.7905, 0.773], ["B", 0.7503, 0.6131, 0.8516], ["O", 0.7402, 0.0921, 0.798], ["O", 0.6282, 0.8074, 0.6289], ["O", 0.0325, 0.0111, 0.705], ["B", 0.3802, 0.6613, 0.6926], ["O", 0.1922, 0.0083, 0.6706], ["O", 0.4952, 0.3822, 0.7658], ["Sn", 0.1619, 0.6104, 0.8947], ["O", 0.7988, 0.7397, 0.8368], ["O", 0.7012, 0.3501, 0.9632], ["B", 0.0761, 0.8327, 0.9104], ["O", 0.8355, 0.171, 0.6284], ["O", 0.9723, 0.9559, 0.628], ["O", 0.7676, 0.3572, 0.759], ["O", 0.1888, 0.3291, 0.6287], ["B", 0.5875, 0.5177, 0.7773], ["O", 0.2058, 0.8174, 0.9095], ["O", 0.3205, 0.356, 0.6719], ["O", 0.9217, 0.8075, 0.7357], ["O", 0.9766, 0.0171, 0.9648], ["B", 0.498, 0.3243, 0.9111], ["O", 0.528, 0.0047, 0.6273], ["O", 0.6982, 0.3243, 0.8776], ["B", 0.7399, 0.4654, 0.7539], ["O", 0.6359, 0.8482, 0.9657], ["O", 0.3602, 0.1757, 0.6289], ["O", 0.6759, 0.3586, 0.6798], ["B", 0.0186, 0.758, 0.7382], ["O", 0.0397, 0.5148, 0.7046], ["O", 0.2952, 0.558, 0.7851], ["Sn", 0.7741, 0.9948, 0.8851], ["O", 0.517, 0.5058, 0.6269], ["B", 0.0291, 0.5504, 0.8298], ["B", 0.3962, 0.4319, 0.7], ["B", 0.9104, 0.9097, 0.7198], ["O", 0.5019, 0.5, 0.9651], ["O", 0.1959, 0.1646, 0.8691], ["B", 0.0115, 0.7309, 0.7925], ["O", 0.9676, 0.4809, 0.6307], ["O", 0.4942, 0.8398, 0.9247], ["O", 0.3145, 0.4131, 0.8603], ["B", 0.2171, 0.4256, 0.7752], ["Sn", 0.4777, 0.6155, 0.8561], ["O", 0.9361, 0.4073, 0.8223], ["B", 0.5414, 0.8889, 0.7548], ["Sn", 0.8544, 0.2915, 0.7875], ["O", 0.7298, 0.5487, 0.7759], ["O", 0.3528, 0.1583, 0.9624], ["O", 0.6672, 0.1002, 0.8982], ["O", 0.0988, 0.7533, 0.7155], ["O", 0.4943, 0.6114, 0.9221], ["O", 0.373, 0.6786, 0.886], ["B", 0.0139, 0.2904, 0.7431], ["B", 0.6582, 0.4448, 0.7001], ["O", 0.1821, 0.8527, 0.9644], ["O", 0.4946, 0.974, 0.9638], ["B", 0.21, 0.3655, 0.6572], ["B", 0.6347, 0.2017, 0.8949], ["B", 0.8719, 0.8386, 0.8155], ["O", 0.0413, 0.6641, 0.8143], ["O", 0.9534, 0.9963, 0.8723], ["B", 0.5144, 0.012, 0.6564], ["O", 0.1915, 0.8619, 0.6303], ["O", 0.8932, 0.2699, 0.6888], ["B", 0.2982, 0.3015, 0.8764], ["O", 0.1686, 0.4837, 0.9237], ["O", 0.813, 0.6624, 0.9657], ["Sn", 0.8493, 0.5327, 0.9415], ["O", 0.1257, 0.9791, 0.905], ["O", 0.9431, 0.824, 0.6704], ["O", 0.5504, 0.6108, 0.7877], ["O", 0.4563, 0.7065, 0.8221], ["B", 0.4955, 0.7377, 0.6428], ["O", 0.3824, 0.9711, 0.6674], ["O", 0.639, 0.0794, 0.6734], ["O", 0.3648, 0.6744, 0.6282], ["B", 0.3707, 0.3467, 0.751], ["B", 0.4471, 0.657, 0.7934], ["Sn", 0.5009, 0.3499, 0.6512], ["B", 0.8188, 0.4564, 0.8799], ["B", 0.5463, 0.8828, 0.9513], ["O", 0.6079, 0.5325, 0.8577], ["B", 0.0523, 0.3911, 0.6964], ["O", 0.9159, 0.4776, 0.9027], ["O", 0.8453, 0.6916, 0.6277], ["O", 0.0966, 0.3335, 0.7198], ["Sn", 0.754, 0.0776, 0.7088], ["Sn", 0.8135, 0.311, 0.6528], ["O", 0.871, 0.0403, 0.9225], ["B", 0.0585, 0.9492, 0.6817], ["O", 0.9473, 0.7253, 0.9164], ["O", 0.7259, 0.0202, 0.8457], ["O", 0.8447, 0.569, 0.8621], ["O", 0.5119, 0.1952, 0.9107], ["B", 0.919, 0.8225, 0.6415], ["O", 0.7232, 0.4956, 0.7255], ["O", 0.5544, 0.4765, 0.6889], ["O", 0.8425, 0.9468, 0.8093], ["B", 0.2565, 0.9491, 0.6542], ["O", 0.1781, 0.3672, 0.9651], ["O", 0.9727, 0.8326, 0.7982], ["Sn", 0.3354, 0.9961, 0.9384]]}, "definitions": "The barrier for holes is the channel's valence edge less the insulator's, and that for electrons is the insulator's conduction edge less the channel's. By our own rule, the glass's valence edge passes over one filled level for every 20 anions, which in oxides usually puts it 0.2 to 0.7 eV under the highest, and with nitrogen can put it further. Its conduction edge passes over up to as many empty levels that are spread over fewer than ten atoms.", "run_times": ["r²SCAN and HSE06 on the channel's crystal (8 atoms): 8 s on 16 vCPUs (Intel Xeon).", "melt, quench and vibrations of the glass with PET-MAD, 6 runs (130 atoms): 2,606 to 3,241 s each on 4 vCPUs (AMD EPYC).", "r²SCAN relaxation of the glass in the DFT code, 6 runs (130 atoms): 393 to 1,575 s each on 16 vCPUs (Intel Xeon).", "levels of the glass in the DFT code, once with HSE06 and twice with dielectric-dependent PBE0, 6 runs (130 atoms): 357 to 1,425 s each on 16 vCPUs (Intel Xeon).", "melt and quench of the insulator on the channel with PET-MAD, 10 runs (297 atoms): 639 to 1,884 s each on 16 vCPUs (AMD EPYC, Intel Xeon).", "r²SCAN relaxation of the stack in the DFT code, 10 runs (393 atoms): 293 to 904 s each on 16 vCPUs (Intel Xeon)."]}